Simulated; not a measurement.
{"material": "amorphous Al₇₆Si₂₄ oxynitride with 20% N", "family": "silicate glasses and oxynitrides", "design": {"base": "Al", "second": "Si", "second_percent": 24, "third": null, "third_percent": 0, "fourth": null, "fourth_percent": 0, "nitrogen": 20}, "nominal_atomic_percent": {"Al": 30.74, "N": 11.91, "O": 47.65, "Si": 9.71}, "method": "One cell of this glass, which learned potentials quenched from the melt and DFT then relaxed. One cell's values scatter about the glass's. Springs kept the hot anions from pairing. So fast a quench leaves more disorder than a real glass has, and the composition may really crystallise or unmix. VASP then calculated the cells in r²SCAN+rVV10 at one k-point, without spin. A cell counts as relaxed if no force is over 0.15 eV/Å. A learned potential proposes how the ions follow a strain or a field, and directions in which it slides are pinned. That can leave one cell's modulus a fifth too high. The moduli are Voigt's averages, an upper bound. Neighbours are counted within 1.32 times the cation's usual distance to its three nearest anions, and their means are over the cations. The mean bond length averages each kind of bond's median. The formation energy is from the elements' crystals and molecules, whose runs had their own cutoff and k-meshes, with no correction. The electrons' responses are plain r²SCAN's. The spectrum is of independent electrons on a finer mesh, with the empty bands raised by HSE06's shift. Tauc's line is fitted where α is 30,000 to 200,000 per cm, and no gap is given where it ends well below the cells' lowest transitions. The index is at 633 nm, from ε∞ in a finite field, with that spectrum's dispersion.", "check_against_measurements": {"summary": "Against measurements on dense films and bulk glasses of oxides and oxynitrides, this method's mean error, and its root-mean-square error in a change, were: density 1% low and 5% (45 cases); Young's modulus 18% low and 21% (29 cases); index 1% high and 3% (34 cases); dielectric constant κ 3% low and 37% (76 cases); Tauc gap 13% low and 23% (31 cases, and 1 with no value). Over amorphous materials of all sorts, they were 1% high and 2% for 50 bond lengths, and 1% high and 13% for 53 coordination numbers. No formation energy or thermal conductivity was compared.", "properties": {"density": {"bar": "met", "least_change_taken_as_resolved": "12%"}, "Young's modulus": {"bar": "missed, with an error in a change of 21% (23% among films), against a bar of 11% and 64% for predicting no change", "least_change_taken_as_resolved": "26%"}, "refractive index": {"bar": "missed, with an error in a change of 4.1% among films, against a bar of 3.5% and 19% for predicting no change", "least_change_taken_as_resolved": "7%"}, "dielectric constant κ": {"bar": "missed, with an error in a change of 37% (45% among films), against a bar of 15% and 90% for predicting no change", "least_change_taken_as_resolved": "57%"}, "Tauc gap": {"bar": "missed, with an error in a change of 23%, against a bar of 9% and 39% for predicting no change", "least_change_taken_as_resolved": "26%"}, "mean bond length": {"bar": "missed, with an error in a change of 2.7% among films, against a bar of 2% and 22% for predicting no change", "least_change_taken_as_resolved": "4%"}, "mean coordination number": {"bar": "missed, with an error in a change of 13% (15% among films), against a bar of 10% and 69% for predicting no change", "least_change_taken_as_resolved": "17%"}}}, "atoms_in_the_cell": {"Al": 30, "N": 12, "O": 47, "Si": 10}, "density_g_per_cm3": 2.945, "youngs_modulus_gpa": 160.276, "mean_coordination": 4.275, "mean_bond_length_angstrom": 1.788, "formation_energy_ev_per_atom": -2.741, "bulk_modulus_gpa": 122.526, "shear_modulus_gpa": 62.511, "failures": [], "structure_from_the_learned_potential": {"cubic_cell_side_angstrom": 10.416, "positions_angstrom": {"Al": [[7.115, 7.396, 5.673], [7.462, 4.664, 5.886], [3.389, 1.487, 9.183], [5.001, 8.912, 1.711], [7.521, 5.569, 0.065], [7.289, 7.133, 2.785], [1.41, 6.708, 9.363], [3.328, 1.417, 6.215], [5.006, 1.666, 1.708], [6.1, 0.77, 9.242], [5.185, 5.752, 4.711], [3.181, 9.082, 10.344], [0.943, 7.762, 7.001], [10.362, 3.592, 4.813], [7.769, 9.821, 7.034], [2.297, 6.928, 4.529], [9.911, 1.523, 2.118], [9.962, 3.662, 10.21], [5.04, 3.344, 7.317], [4.01, 6.519, 7.214], [0.076, 4.499, 7.73], [4.746, 5.31, 9.524], [8.946, 0.786, 4.511], [1.517, 9.804, 4.983], [2.017, 8.233, 2.135], [6.079, 8.162, 9.202], [1.146, 0.208, 8.169], [8.31, 2.525, 7.271], [1.153, 4.799, 2.726], [2.61, 4.198, 5.472]], "N": [[2.208, 6.325, 2.713], [8.625, 0.041, 2.724], [7.625, 7.197, 9.53], [1.726, 3.498, 3.934], [7.514, 0.071, 0.065], [9.531, 1.996, 0.449], [6.168, 9.688, 8.026], [3.476, 5.832, 5.418], [8.936, 7.638, 3.44], [0.633, 7.025, 5.379], [1.059, 4.902, 9.264], [3.442, 5.149, 0.423]], "O": [[6.164, 7.126, 4.117], [3.266, 9.433, 1.676], [10.215, 9.876, 4.489], [8.369, 6.121, 5.317], [4.957, 8.967, 10.325], [7.046, 5.56, 1.972], [6.489, 4.401, 4.323], [9.578, 2.254, 3.798], [5.801, 0.129, 2.23], [6.215, 2.908, 2.036], [4.871, 6.924, 8.794], [0.004, 7.633, 8.577], [1.246, 9.499, 6.745], [1.16, 1.191, 2.437], [8.411, 0.869, 6.193], [8.397, 8.125, 7.066], [0.421, 8.902, 2.018], [9.877, 0.21, 8.732], [3.899, 3.055, 5.922], [9.126, 5.65, 7.714], [4.634, 4.959, 2.941], [6.746, 3.419, 6.954], [4.504, 0.229, 5.899], [10.094, 5.098, 3.728], [2.316, 7.015, 7.835], [9.633, 3.117, 8.391], [9.077, 4.999, 0.322], [6.214, 4.596, 9.961], [2.37, 8.628, 4.016], [4.777, 1.245, 0.011], [4.819, 1.794, 8.113], [4.427, 8.102, 6.475], [2.071, 7.738, 0.205], [2.52, 2.69, 9.994], [8.924, 3.571, 5.889], [4.609, 7.215, 1.881], [7.66, 1.559, 8.628], [6.866, 8.498, 1.794], [6.141, 5.977, 6.322], [2.486, 10.283, 9.333], [1.023, 3.983, 1.204], [3.681, 1.984, 2.739], [4.154, 4.713, 7.961], [2.222, 1.488, 7.573], [6.716, 9.175, 5.634], [1.001, 4.15, 6.268], [2.204, 1.025, 4.818]], "Si": [[8.817, 7.103, 8.359], [2.224, 1.947, 3.355], [6.184, 4.329, 2.705], [3.695, 5.915, 1.905], [7.309, 10.1, 1.655], [8.795, 0.963, 9.766], [2.131, 4.166, 10.378], [9.712, 6.536, 4.498], [5.285, 9.428, 6.523], [9.683, 9.094, 3.072]]}}, "structure_relaxed_by_dft": {"cubic_cell_side_angstrom": 10.426, "positions_angstrom": {"Al": [[7.121, 7.406, 5.682], [7.47, 4.675, 5.9], [3.392, 1.489, 9.198], [5.011, 8.921, 1.713], [7.529, 5.578, 0.075], [7.288, 7.145, 2.792], [1.415, 6.713, 9.372], [3.329, 1.415, 6.226], [5.015, 1.667, 1.715], [6.107, 0.768, 9.253], [5.19, 5.756, 4.722], [3.192, 9.089, 10.357], [0.934, 7.77, 7.01], [10.368, 3.596, 4.814], [7.781, 9.835, 7.046], [2.301, 6.941, 4.536], [9.936, 1.536, 2.115], [9.977, 3.663, 10.215], [5.043, 3.345, 7.322], [4.008, 6.525, 7.225], [0.071, 4.501, 7.735], [4.751, 5.32, 9.534], [8.952, 0.789, 4.509], [1.515, 9.819, 4.991], [2.02, 8.244, 2.133], [6.079, 8.17, 9.21], [1.152, 0.203, 8.185], [8.32, 2.53, 7.274], [1.156, 4.805, 2.727], [2.609, 4.197, 5.482]], "N": [[2.213, 6.34, 2.717], [8.637, 0.045, 2.724], [7.629, 7.207, 9.548], [1.735, 3.505, 3.934], [7.52, 0.077, 0.063], [9.541, 2.003, 0.445], [6.172, 9.696, 8.029], [3.478, 5.837, 5.429], [8.939, 7.653, 3.451], [0.633, 7.038, 5.383], [1.058, 4.902, 9.27], [3.447, 5.152, 0.424]], "O": [[6.168, 7.132, 4.127], [3.277, 9.433, 1.68], [10.227, 9.896, 4.49], [8.374, 6.131, 5.321], [4.969, 8.986, 10.336], [7.058, 5.567, 1.983], [6.496, 4.403, 4.334], [9.596, 2.258, 3.8], [5.81, 0.132, 2.232], [6.224, 2.911, 2.041], [4.866, 6.935, 8.808], [10.426, 7.628, 8.586], [1.252, 9.507, 6.754], [1.17, 1.193, 2.439], [8.426, 0.872, 6.196], [8.398, 8.129, 7.077], [0.42, 8.901, 2.019], [9.893, 0.203, 8.744], [3.898, 3.054, 5.932], [9.131, 5.652, 7.72], [4.644, 4.97, 2.946], [6.752, 3.425, 6.965], [4.503, 0.225, 5.9], [10.113, 5.112, 3.733], [2.315, 7.022, 7.838], [9.642, 3.118, 8.395], [9.081, 4.995, 0.318], [6.217, 4.61, 9.984], [2.366, 8.641, 4.025], [4.786, 1.252, 0.015], [4.818, 1.796, 8.12], [4.437, 8.104, 6.477], [2.074, 7.749, 0.202], [2.518, 2.694, 10.005], [8.932, 3.581, 5.893], [4.629, 7.217, 1.864], [7.67, 1.548, 8.624], [6.874, 8.511, 1.801], [6.151, 5.985, 6.332], [2.499, 10.293, 9.343], [1.022, 3.999, 1.204], [3.693, 1.981, 2.752], [4.163, 4.72, 7.968], [2.219, 1.487, 7.582], [6.731, 9.191, 5.633], [1.0, 4.141, 6.275], [2.202, 1.029, 4.829]], "Si": [[8.819, 7.104, 8.375], [2.231, 1.949, 3.365], [6.195, 4.335, 2.712], [3.702, 5.924, 1.905], [7.319, 10.113, 1.654], [8.807, 0.966, 9.776], [2.133, 4.174, 10.385], [9.72, 6.55, 4.503], [5.293, 9.435, 6.524], [9.69, 9.106, 3.071]]}}, "run_times": ["melt and quench on the learned potential PET-MAD-S 1.6 (with VASP's single points, to correct its pressure), 6 runs (99 to 104 atoms): 5,700 to 6,397 s each on 4 vCPUs (AMD EPYC).", "r²SCAN+rVV10 relaxation in VASP, 6 runs (99 to 104 atoms): 204 to 661 s each on 16 vCPUs (AMD EPYC).", "r²SCAN response to a field in VASP, 4 runs (99 to 104 atoms): 556 to 803 s each on 16 vCPUs (AMD EPYC).", "r²SCAN+rVV10 force constants in VASP, 4 runs (99 to 104 atoms): 377 to 669 s each on 16 vCPUs (AMD EPYC).", "r²SCAN+rVV10 elastic constants in VASP, 6 runs (99 to 104 atoms): 585 to 986 s each on 16 vCPUs (AMD EPYC).", "HSE06 levels in VASP, 4 runs (99 to 104 atoms): 108 to 123 s each on 16 vCPUs (AMD EPYC).", "r²SCAN optical spectrum in VASP, 4 runs (99 to 104 atoms): 339 to 386 s each on 16 vCPUs (AMD EPYC, Intel Xeon)."]}